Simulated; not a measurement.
{"formula": "Na2SiO3", "space_group": "Cmc2_1", "property": "relaxed structure and ground state", "method": {"name": "LAK", "program": "VASP 6.6.1", "in_general": "The crystal is relaxed with density functional theory in VASP, a plane-wave PAW code, using LAK, a meta-GGA functional, with spin. DFT starts from a learned potential's guess (PET-MAD or PET-OMat) where that lies near the starting structure, and from the starting structure too where the guess goes far. A few collinear magnetic orders are tried wherever a moment survives, and the relaxation keeps the starting symmetry unless such an order lowers it. All this is at 0 K, for perfectly ordered crystals, without zero-point energy, spin–orbit coupling, a Hubbard U or long-range dispersion forces. VASP gives the energies, forces and stresses, and our own optimiser moves the atoms and the cell, with the stress corrected for the finite cutoff."}, "values": {"volume_Å3_per_atom": 12.57, "density_g_per_cm3": 2.69, "formation_energy_eV_per_atom": -2.58, "band_gap_eV": 4.63, "least_direct_gap_eV": 4.92, "magnetic_order": "none"}, "structure": {"cell": {"a": 10.464, "b": 6.036, "c": 4.777}, "sites": [["Na", "8b", 0.1654, 0.1615, 0], ["Si", "4a", 0, 0.3414, 0.461], ["O", "4a", 0, 0.4127, 0.1211], ["O", "8b", 0.1303, 0.2108, 0.5185]], "relaxed_in": "LAK", "starting_structure": "a measured one from the Crystallography Open Database", "before_relaxation": {"space_group": "Cmc2_1", "cell": {"a": 10.43, "b": 6.02, "c": 4.81}, "sites": [["Na", "8b", 0.166, 0.161, 0], ["Si", "4a", 0, 0.334, 0.437], ["O", "4a", 0, 0.423, 0.105], ["O", "8b", 0.13, 0.214, 0.5]]}}, "measured": ["Measured at an unlisted temperature: a = 10.430 Å, b = 6.020 Å and c = 4.810 Å (Grund and Pizy, Acta Crystallographica 5, 837, 1952; COD 2310858). The relaxed volume is 0.1% smaller. In the measured cell, the relaxed fractional coordinates put every atom within 0.07 Å of its measured place."], "notes_on_the_results": {"notes": ["Relaxed Na₂SiO₃: space group Cmc2_1, 12 atoms in the primitive cell, 12.57 Å³ per atom, 2.69 g/cm³", "Neighbours: Na has 5 O at 2.27 to 2.52 Å [distorted NaO₅ trigonal bipyramid]. Si has 4 O (2 at 1.60, 1 at 1.67 and 1 at 1.68 Å) [SiO₄ tetrahedron, angles 102 to 117°]. O1 has 2 Si at 1.67 and 1.68 Å (132° apart) and 2 Na at 2.37 Å. O2 has 1 Si at 1.60 Å and 4 Na at 2.27 to 2.52 Å. The shortest Na–Si distance is 3.00 Å, Si–Si 3.06 Å and Na–Na 3.08 Å.", "Formation energy: −2.580 eV per atom, from bcc Na (space group Im-3m), Si (space group Fd-3m) and O₂ molecules.", "Magnetism: no moments survive from a start with parallel spins.", "Band gap (LAK): 4.63 eV, indirect, from the zone-boundary point k = (0, 0, 0.5) to Γ. The least direct gap is 4.92 eV, at Γ. Here k is in the reciprocal axes of the conventional cell."]}, "run_times": {"this_calculation": ["VASP, LAK single point, 2 runs (12 atoms): 2.2 min (36 k-points, spin-polarised, light settings) and 2.8 min (120 k-points) on 4 vCPUs.", "The learned potential PET-OMat, finite-difference Hessian to precondition DFT's relaxation (12 atoms): 9 s on 4 vCPUs (AMD EPYC).", "VASP, LAK relaxation (12 atoms, 36 k-points, 4 steps): 5.8 min on 4 vCPUs (AMD EPYC).", "VASP, LAK single point with band energies (12 atoms, 72 k-points, bands at 92 k-points): 6.5 min on 4 vCPUs (Intel Xeon).", "Together these used 69 vCPU-minutes."]}}